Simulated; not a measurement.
{"material": "Ta₂Co on c-BN(001)", "family": "contacts to nitride semiconductors", "design": {"semiconductor": "c-BN", "face": "(001)", "contact": "Ta2Co"}, "name": "Ta₂Co on c-BN(001)", "semiconductor": "c-BN", "semiconductor_face": "(001)", "contact": "Ta2Co", "contact_structure": "relaxed from COD 1524529", "contact_space_group": "I4/mcm", "spin": "none, so any magnetic order is left out", "terminating_element": null, "segregated_element": null, "method": "Periodic cells of alternating semiconductor and contact, each with two interfaces and its own orientation of the contact, which takes the strain. The learned potential PET-MAD chose each cell's endings and arrangement. Our DFT code then relaxed all but the semiconductor's middle in r²SCAN (PAW, 480 eV). A barrier joins r²SCAN's Fermi level to the bulk's HSE06 band edges through the electrostatic potential in that middle, with spin–orbit coupling in the valence edge. It and the interface energy are means of the cell's two interfaces. The interface energy is against the bulk semiconductor and the strained contact, whose strain energy is the learned potential's, at the chemical potentials given, which are in the middle of any range that is left free, and against the pure element for any added atoms. That with no reservoir has each cell at the potentials that favour it least, of those that the two crystals allow. A relaxation has settled once its forces are under 0.12 eV/Å and the next step promises under 0.03 eV, or once they are under 0.35 eV/Å and two steps have gained under 0.03 eV.", "check_against_measurements": {"summary": "This method failed its comparison with measurements on such contacts. Against published electron barriers of 13 contacts on GaN and AlN, it was 1.16 eV off (root mean square), though studies of n-type and p-type layers differ by more than that among themselves. Within one study, the difference between two contacts was 1.00 eV off, which is worse than the 0.42 eV of predicting none. AlGaN₂, BN, most compounds and interface energies are unchecked. That comparison came before the search was made to favour stoichiometric faces, and a rerun of most of its cases was still worse than predicting none. The calculated gaps of GaN and AlN are 3.15 and 5.61 eV, against a measured 3.43 (Liu et al., MRS Proceedings) and 6.02 (Physical Review B 82, 075208, 2010). So these values are this method's, and aren't known to be a real contact's.", "properties": {}}, "notes": ["every interface is clean and at 0 K; the search lets the outer 3 to 4 Å of each crystal mix, which for a reactive metal can take up most or all of the contact, as that may be only 11 Å thick", "the search is short and can miss the lowest arrangement, and the barriers have no image lowering or band bending", "the k-mesh is shifted to leave out the zone's centre, so states at a band's very edge aren't sampled; a negative barrier means that the Fermi level lies in the band, and its size is rough", "VASP supplied the band edges' small steps from the k-mesh to the true extrema, and the spin–orbit shift", "in choosing the cells, any more or less N than a stoichiometric face has was priced at whichever end of the semiconductor's range of chemical potentials favours it least"], "electron_barrier_eV": 3.06, "hole_barrier_eV": 2.72, "hse06_band_gap_eV": 5.78, "interface_energy_J_per_m2": 3.79, "interface_energy_with_no_reservoir_J_per_m2": 3.81, "values_are": "means over the cells", "cells_without_a_result": 0, "barrier_standard_error_eV": 0.19, "barrier_standard_error_is": "from the 0.27 eV by which such a contact's cells usually scatter", "chemical_potentials_against_the_elements_eV": {"B": -1.32, "N": -1.32, "Ta": -0.14, "Co": -0.28}, "cells": [{"contact_face": "(101)", "contact_strains_percent": [6.3, 2.9], "area_angstrom2": 52.2, "formula": "B73Co15N73Ta28", "electron_barrier_eV": 3.2, "hole_barrier_eV": 2.58, "interface_energy_J_per_m2": 3.87, "rough_electron_barriers_at_the_semiconductors_upper_and_lower_faces_from_the_field_in_its_middle_eV": [3.33, 3.07], "k_mesh": [6, 4, 1], "largest_force_eV_per_angstrom": 0.325, "relaxation_settled": true, "thickest_mixed_layer_angstrom": 0.0, "contact_atoms": 43, "contact_atoms_over_3.6_angstrom_from_the_semiconductors": 24, "structure_from_the_learned_potential": {"lattice_angstrom": [[-5.11, 0.0, 0.0], [-2.555, -10.22, 0.0], [1.461, -0.745, 29.914]], "species": ["Ta", "Ta", "Co", "Co", "Ta", "Ta", "Co", "Ta", "Ta", "Ta", "Ta", "Co", "Co", "N", "N", "N", "N", "B", "B", "B", "B", "B", "B", "B", "B", "N", "N", "N", "N", "N", "N", "N", "N", "B", "B", "B", "B", "B", "B", "B", "B", "N", "N", "N", "N", "N", "N", "N", "N", "B", "B", "B", "B", "B", "B", "B", "B", "N", "N", "N", "N", "N", "N", "N", "N", "B", "B", "B", "B", "B", "B", "B", "B", "N", "N", "N", "N", "N", "N", "N", "N", "B", "B", "B", "B", "B", "B", "B", "B", "N", "N", "N", "N", "N", "N", "N", "N", "B", "B", "B", "B", "B", "B", "B", "B", "N", "N", "N", "N", "N", "N", "N", "N", "B", "B", "B", "B", "B", "B", "B", "B", "N", "N", "N", "N", "N", "N", "N", "N", "B", "B", "B", "B", "B", "B", "B", "B", "N", "N", "N", "N", "N", "N", "N", "N", "B", "B", "B", "B", "B", "B", "B", "B", "N", "N", "N", "N", "N", "B", "Co", "Ta", "Ta", "Co", "Ta", "Ta", "Ta", "Ta", "Co", "Co", "Ta", "Ta", "Ta", "Ta", "Co", "Co", "Ta", "Ta", "Ta", "Ta", "Co", "Co", "Ta", "Ta", "Ta", "Ta", "Co", "Co", "Ta", "Ta"], "cartesian_positions_angstrom": [[-1.055, -1.195, -11.67], [-2.4, -6.275, -11.684], [-5.006, -5.541, -11.277], [-3.741, -0.416, -11.18], [-5.064, -8.291, -11.01], [-3.827, -3.267, -10.887], [-6.389, -6.458, -9.511], [-2.489, -9.032, -9.406], [-2.542, -1.201, -9.294], [-1.24, -3.915, -9.216], [-3.789, -5.864, -9.224], [-5.056, -1.465, -9.164], [-3.77, -3.587, -8.415], [-3.813, -7.632, -8.162], [-6.439, -7.723, -8.152], [-1.217, -0.092, -8.122], [-3.888, -0.118, -8.082], [-5.123, -7.7, -7.346], [-2.563, -7.652, -7.243], [-2.314, -5.005, -7.219], [-5.354, -5.016, -7.216], [-2.556, -0.015, -7.186], [-5.419, -2.591, -7.166], [-2.244, -2.61, -7.159], [-5.116, -0.056, -7.153], [-5.132, -6.36, -6.395], [-2.545, -6.346, -6.365], [-5.117, -8.945, -6.346], [-2.532, -1.303, -6.303], [-2.565, -8.943, -6.299], [-5.112, -3.817, -6.269], [-5.138, -1.319, -6.279], [-2.53, -3.819, -6.255], [-3.844, -6.356, -5.47], [-6.384, -6.387, -5.438], [-3.838, -8.934, -5.419], [-3.832, -1.316, -5.405], [-6.392, -8.941, -5.424], [-3.827, -3.828, -5.388], [-1.281, -1.271, -5.361], [-1.265, -3.836, -5.326], [-3.836, -7.645, -4.543], [-6.385, -7.662, -4.534], [-3.83, -0.005, -4.522], [-3.836, -5.115, -4.519], [-3.84, -10.211, -4.5], [-3.831, -2.558, -4.485], [-6.383, -5.128, -4.496], [-1.278, -2.549, -4.467], [-5.112, -10.213, -3.606], [-5.108, -7.658, -3.625], [-5.105, -5.118, -3.604], [-2.555, -10.213, -3.61], [-2.554, -7.659, -3.626], [-2.558, -5.117, -3.608], [-2.56, -2.561, -3.582], [-5.104, -2.557, -3.582], [-5.11, -8.942, -2.71], [-5.11, -6.387, -2.71], [-5.11, -3.832, -2.71], [-2.555, -8.942, -2.71], [-2.555, -6.387, -2.71], [-2.555, -3.832, -2.71], [-2.555, -1.278, -2.71], [-5.11, -1.278, -2.71], [-1.278, -1.278, -1.807], [-3.832, -8.942, -1.807], [-3.832, -6.387, -1.807], [-3.832, -1.278, -1.807], [-6.387, -8.942, -1.807], [-6.387, -6.387, -1.807], [-1.278, -3.832, -1.807], [-3.832, -3.832, -1.807], [-1.278, 0.0, -0.903], [-3.832, -7.665, -0.903], [-3.832, -5.11, -0.903], [-3.832, 0.0, -0.903], [-6.387, -7.665, -0.903], [-6.387, -5.11, -0.903], [-1.278, -2.555, -0.903], [-3.832, -2.555, -0.903], [-5.11, -2.555, 0.0], [0.0, 0.0, 0.0], [-2.555, -7.665, 0.0], [-2.555, -2.555, 0.0], [-2.555, 0.0, 0.0], [-5.11, -7.665, 0.0], [-5.11, -5.11, 0.0], [-2.555, -5.11, 0.0], [-5.11, -1.278, 0.903], [-2.555, -8.942, 0.903], [-2.555, -6.387, 0.903], [-2.555, -1.278, 0.903], [-5.11, -8.942, 0.903], [-5.11, -6.387, 0.903], [-5.11, -3.832, 0.903], [-2.555, -3.832, 0.903], [-3.832, -3.832, 1.807], [-3.832, -1.278, 1.807], [-6.387, -8.942, 1.807], [-1.278, -3.832, 1.807], [-1.278, -1.278, 1.807], [-3.832, -8.942, 1.807], [-3.832, -6.387, 1.807], [-6.387, -6.387, 1.807], [-3.832, -2.555, 2.71], [-3.832, 0.0, 2.71], [-6.387, -7.665, 2.71], [-1.278, -2.555, 2.71], [-1.278, 0.0, 2.71], [-3.832, -7.665, 2.71], [-3.832, -5.11, 2.71], [-6.387, -5.11, 2.71], [-2.553, -5.114, 3.606], [-2.554, -2.548, 3.603], [-2.555, 0.005, 3.611], [-5.108, -5.107, 3.607], [-5.11, -2.555, 3.606], [-0.0, 0.005, 3.611], [-2.554, -7.672, 3.615], [-5.109, -7.67, 3.61], [-2.556, -3.832, 4.504], [-2.564, -1.269, 4.511], [-2.553, -6.394, 4.512], [-5.11, -1.275, 4.519], [-5.105, -6.39, 4.517], [-5.105, -3.831, 4.513], [-2.559, -8.949, 4.528], [-5.117, -8.937, 4.521], [-1.291, -1.268, 5.39], [-1.282, -3.837, 5.387], [-6.39, -6.414, 5.395], [-3.821, -3.824, 5.406], [-3.817, -6.403, 5.402], [-3.83, -1.268, 5.422], [-3.844, -8.944, 5.417], [-6.385, -8.957, 5.434], [-1.295, -2.559, 6.262], [-6.393, -5.126, 6.293], [-3.856, -10.213, 6.302], [-3.821, -7.67, 6.317], [-3.816, -2.546, 6.335], [-3.822, -5.095, 6.323], [-6.386, -7.694, 6.334], [-3.846, -0.008, 6.372], [-2.532, -5.248, 7.145], [-5.101, -7.588, 7.165], [-5.141, -2.527, 7.175], [-2.514, -2.46, 7.198], [-5.115, -5.125, 7.205], [-2.548, -0.088, 7.231], [-0.059, 0.012, 7.269], [-2.533, -7.694, 7.329], [-5.195, -3.812, 8.029], [-5.298, -1.296, 8.046], [-2.482, -6.363, 8.1], [-5.078, -6.412, 8.131], [-2.698, -8.972, 8.23], [-1.357, -3.562, 8.76], [-2.038, -1.448, 8.9], [-4.73, -8.83, 9.128], [-3.475, -3.661, 9.269], [-3.724, -6.31, 9.478], [-6.315, -5.785, 9.706], [-4.715, -0.587, 9.836], [-2.256, -8.147, 10.968], [-0.998, -3.036, 11.066], [-3.503, -2.248, 11.179], [-4.884, -7.423, 11.229], [-4.708, -10.148, 11.53], [-3.526, -5.092, 11.693], [-4.8, -0.511, 12.823], [-6.118, -5.704, 12.806], [-4.779, -3.27, 13.115], [-6.11, -8.421, 13.106], [-2.276, -2.543, 13.505], [-3.568, -7.688, 13.457], [-4.776, -10.129, 14.639], [-3.488, -5.042, 14.63], [-6.057, -4.3, 14.963], [-7.357, -9.435, 14.999], [-4.782, -1.928, 15.308], [-6.06, -7.075, 15.278], [-2.269, -2.55, 16.516], [-3.546, -7.668, 16.459], [-2.248, -5.272, 16.826], [-0.996, -0.173, 16.892], [-4.843, -4.552, 17.142], [-6.129, -9.67, 17.183]]}, "structure_relaxed_in_r2scan": {"lattice_angstrom": [[-5.11, 0.0, 0.0], [-2.555, -10.22, 0.0], [1.298, -0.855, 29.899]], "species": ["Ta", "Ta", "Co", "Co", "Ta", "Ta", "Co", "Ta", "Ta", "Ta", "Ta", "Co", "Co", "N", "N", "N", "N", "B", "B", "B", "B", "B", "B", "B", "B", "N", "N", "N", "N", "N", "N", "N", "N", "B", "B", "B", "B", "B", "B", "B", "B", "N", "N", "N", "N", "N", "N", "N", "N", "B", "B", "B", "B", "B", "B", "B", "B", "N", "N", "N", "N", "N", "N", "N", "N", "B", "B", "B", "B", "B", "B", "B", "B", "N", "N", "N", "N", "N", "N", "N", "N", "B", "B", "B", "B", "B", "B", "B", "B", "N", "N", "N", "N", "N", "N", "N", "N", "B", "B", "B", "B", "B", "B", "B", "B", "N", "N", "N", "N", "N", "N", "N", "N", "B", "B", "B", "B", "B", "B", "B", "B", "N", "N", "N", "N", "N", "N", "N", "N", "B", "B", "B", "B", "B", "B", "B", "B", "N", "N", "N", "N", "N", "N", "N", "N", "B", "B", "B", "B", "B", "B", "B", "B", "N", "N", "N", "N", "N", "B", "Co", "Ta", "Ta", "Co", "Ta", "Ta", "Ta", "Ta", "Co", "Co", "Ta", "Ta", "Ta", "Ta", "Co", "Co", "Ta", "Ta", "Ta", "Ta", "Co", "Co", "Ta", "Ta", "Ta", "Ta", "Co", "Co", "Ta", "Ta"], "cartesian_positions_angstrom": [[-1.028, -1.203, -11.662], [-2.445, -6.307, -11.72], [-5.003, -5.521, -11.288], [-3.685, -0.412, -11.131], [-5.015, -8.317, -11.038], [-3.784, -3.284, -10.852], [-6.345, -6.482, -9.558], [-2.455, -9.072, -9.387], [-2.445, -1.268, -9.276], [-1.211, -3.971, -9.217], [-3.801, -5.909, -9.235], [-4.908, -1.594, -9.193], [-3.768, -3.673, -8.28], [-3.808, -7.656, -8.179], [-6.415, -7.725, -8.178], [-1.234, -0.078, -8.111], [-3.879, -0.143, -8.093], [-5.116, -7.709, -7.35], [-2.549, -7.645, -7.271], [-2.311, -5.006, -7.227], [-5.339, -5.015, -7.232], [-2.549, -0.003, -7.213], [-5.376, -2.59, -7.199], [-2.26, -2.624, -7.157], [-5.107, -0.081, -7.17], [-5.114, -6.359, -6.409], [-2.536, -6.345, -6.378], [-5.109, -8.95, -6.358], [-2.535, -1.305, -6.325], [-2.56, -8.949, -6.327], [-5.116, -3.823, -6.273], [-5.134, -1.333, -6.289], [-2.524, -3.831, -6.248], [-3.831, -6.354, -5.482], [-6.376, -6.393, -5.457], [-3.83, -8.939, -5.44], [-3.827, -1.312, -5.426], [-6.389, -8.946, -5.449], [-3.83, -3.832, -5.39], [-1.28, -1.281, -5.384], [-1.263, -3.829, -5.334], [-3.83, -7.651, -4.553], [-6.383, -7.666, -4.54], [-3.828, -0.005, -4.533], [-3.833, -5.112, -4.518], [-3.837, -10.217, -4.511], [-3.822, -2.561, -4.5], [-6.378, -5.126, -4.511], [-1.283, -2.552, -4.473], [-5.113, -10.218, -3.615], [-5.103, -7.66, -3.632], [-5.108, -5.118, -3.607], [-2.549, -10.217, -3.619], [-2.554, -7.66, -3.631], [-2.55, -5.119, -3.612], [-2.556, -2.553, -3.588], [-5.105, -2.552, -3.599], [-5.11, -8.942, -2.71], [-5.11, -6.387, -2.71], [-5.11, -3.832, -2.71], [-2.555, -8.942, -2.71], [-2.555, -6.387, -2.71], [-2.555, -3.832, -2.71], [-2.555, -1.278, -2.71], [-5.11, -1.278, -2.71], [-1.278, -1.278, -1.807], [-3.832, -8.942, -1.807], [-3.832, -6.387, -1.807], [-3.832, -1.278, -1.807], [-6.387, -8.942, -1.807], [-6.387, -6.387, -1.807], [-1.278, -3.832, -1.807], [-3.832, -3.832, -1.807], [-1.278, 0.0, -0.903], [-3.832, -7.665, -0.903], [-3.832, -5.11, -0.903], [-3.832, 0.0, -0.903], [-6.387, -7.665, -0.903], [-6.387, -5.11, -0.903], [-1.278, -2.555, -0.903], [-3.832, -2.555, -0.903], [-5.11, -2.555, 0.0], [0.0, 0.0, 0.0], [-2.555, -7.665, 0.0], [-2.555, -2.555, 0.0], [-2.555, 0.0, 0.0], [-5.11, -7.665, 0.0], [-5.11, -5.11, 0.0], [-2.555, -5.11, 0.0], [-5.11, -1.278, 0.903], [-2.555, -8.942, 0.903], [-2.555, -6.387, 0.903], [-2.555, -1.278, 0.903], [-5.11, -8.942, 0.903], [-5.11, -6.387, 0.903], [-5.11, -3.832, 0.903], [-2.555, -3.832, 0.903], [-3.832, -3.832, 1.807], [-3.832, -1.278, 1.807], [-6.387, -8.942, 1.807], [-1.278, -3.832, 1.807], [-1.278, -1.278, 1.807], [-3.832, -8.942, 1.807], [-3.832, -6.387, 1.807], [-6.387, -6.387, 1.807], [-3.832, -2.555, 2.71], [-3.832, 0.0, 2.71], [-6.387, -7.665, 2.71], [-1.278, -2.555, 2.71], [-1.278, 0.0, 2.71], [-3.832, -7.665, 2.71], [-3.832, -5.11, 2.71], [-6.387, -5.11, 2.71], [-2.555, -5.115, 3.614], [-2.559, -2.559, 3.621], [-2.559, 0.004, 3.613], [-5.106, -5.115, 3.618], [-5.106, -2.554, 3.621], [0.002, -0.002, 3.615], [-2.554, -7.671, 3.608], [-5.111, -7.674, 3.611], [-2.562, -3.844, 4.525], [-2.564, -1.268, 4.515], [-2.555, -6.396, 4.512], [-5.11, -1.275, 4.524], [-5.103, -6.399, 4.514], [-5.104, -3.834, 4.526], [-2.555, -8.945, 4.505], [-5.113, -8.942, 4.514], [-1.292, -1.268, 5.407], [-1.28, -3.839, 5.405], [-6.388, -6.413, 5.409], [-3.825, -3.827, 5.442], [-3.82, -6.405, 5.418], [-3.832, -1.261, 5.44], [-3.828, -8.946, 5.407], [-6.4, -8.956, 5.422], [-1.294, -2.557, 6.282], [-6.384, -5.134, 6.301], [-3.864, -10.21, 6.301], [-3.806, -7.677, 6.302], [-3.819, -2.541, 6.364], [-3.823, -5.108, 6.339], [-6.392, -7.696, 6.322], [-3.843, 0.006, 6.362], [-2.521, -5.206, 7.199], [-5.091, -7.672, 7.131], [-5.142, -2.518, 7.194], [-2.511, -2.523, 7.233], [-5.115, -5.151, 7.205], [-2.56, 0.067, 7.21], [-0.071, 0.008, 7.268], [-2.541, -7.7, 7.325], [-5.25, -3.832, 8.038], [-5.31, -1.297, 8.069], [-2.482, -6.372, 8.103], [-5.058, -6.514, 8.145], [-2.703, -8.972, 8.228], [-1.513, -3.616, 8.602], [-2.044, -1.452, 8.962], [-4.758, -8.869, 9.15], [-3.535, -3.696, 9.298], [-3.706, -6.332, 9.494], [-6.268, -5.843, 9.692], [-4.737, -0.59, 9.85], [-2.307, -8.135, 11.034], [-1.038, -3.02, 11.022], [-3.559, -2.296, 11.189], [-4.91, -7.426, 11.282], [-4.773, -10.192, 11.57], [-3.584, -5.135, 11.702], [-4.873, -0.6, 12.835], [-6.196, -5.726, 12.82], [-4.877, -3.325, 13.112], [-6.192, -8.473, 13.126], [-2.345, -2.61, 13.51], [-3.643, -7.726, 13.499], [-4.88, -10.201, 14.637], [-3.603, -5.073, 14.638], [-6.155, -4.366, 14.97], [-7.443, -9.52, 15.0], [-4.864, -1.999, 15.327], [-6.145, -7.114, 15.28], [-2.379, -2.67, 16.521], [-3.659, -7.771, 16.45], [-2.351, -5.362, 16.826], [-1.109, -0.28, 16.871], [-4.959, -4.678, 17.142], [-6.234, -9.803, 17.198]]}}, {"contact_face": "(310)", "contact_strains_percent": [6.3, 2.9], "area_angstrom2": 52.2, "formula": "B81Co14N81Ta28", "electron_barrier_eV": 2.91, "hole_barrier_eV": 2.87, "interface_energy_J_per_m2": 3.7, "rough_electron_barriers_at_the_semiconductors_upper_and_lower_faces_from_the_field_in_its_middle_eV": [3.04, 2.79], "k_mesh": [6, 4, 1], "largest_force_eV_per_angstrom": 0.276, "relaxation_settled": true, "thickest_mixed_layer_angstrom": 0.0, "contact_atoms": 42, "contact_atoms_over_3.6_angstrom_from_the_semiconductors": 24, "structure_from_the_learned_potential": {"lattice_angstrom": [[-5.11, 0.0, 0.0], [-2.555, -10.22, 0.0], [-0.049, -0.329, 31.631]], "species": ["Ta", "Ta", "Co", "Co", "Ta", "Ta", "Ta", "Ta", "Ta", "Ta", "Co", "Co", "B", "N", "N", "N", "N", "N", "B", "B", "B", "B", "B", "B", "B", "B", "N", "N", "N", "N", "N", "N", "N", "N", "B", "B", "B", "B", "B", "B", "B", "B", "N", "N", "N", "N", "N", "N", "N", "N", "B", "B", "B", "B", "B", "B", "B", "B", "N", "N", "N", "N", "N", "N", "N", "N", "B", "B", "B", "B", "B", "B", "B", "B", "N", "N", "N", "N", "N", "N", "N", "N", "B", "B", "B", "B", "B", "B", "B", "B", "N", "N", "N", "N", "N", "N", "N", "N", "B", "B", "B", "B", "B", "B", "B", "B", "N", "N", "N", "N", "N", "N", "N", "N", "B", "B", "B", "B", "B", "B", "B", "B", "N", "N", "N", "N", "N", "N", "N", "N", "B", "B", "B", "B", "B", "B", "B", "B", "N", "N", "N", "N", "N", "N", "N", "N", "B", "B", "B", "B", "B", "B", "B", "B", "N", "N", "N", "N", "N", "N", "N", "N", "B", "B", "B", "B", "B", "B", "B", "B", "N", "N", "N", "N", "Ta", "Co", "Co", "Ta", "Ta", "Ta", "Ta", "Ta", "Co", "Co", "Ta", "Ta", "Ta", "Ta", "Co", "Co", "Ta", "Ta", "Ta", "Ta", "Co", "Co", "Ta", "Ta", "Ta", "Ta", "Co", "Co", "Ta", "Ta"], "cartesian_positions_angstrom": [[-2.487, -7.174, -11.72], [-2.489, -3.705, -11.452], [-6.291, -9.606, -11.317], [-3.787, -9.583, -11.31], [-5.068, -1.753, -11.047], [-5.06, -5.154, -10.977], [-5.054, -7.84, -9.93], [-2.477, -0.999, -9.535], [-2.466, -9.345, -9.231], [-2.517, -6.074, -9.208], [-3.695, -3.303, -9.008], [-1.172, -3.182, -8.899], [-4.811, -1.801, -8.879], [-3.766, -7.65, -8.19], [-6.417, -7.693, -8.174], [-1.255, -4.936, -8.042], [-1.348, -0.067, -8.044], [-3.781, -4.941, -8.038], [-5.103, -7.646, -7.288], [-2.481, -2.609, -7.262], [-5.082, -5.065, -7.251], [-5.164, -2.584, -7.218], [-2.556, -7.673, -7.222], [-2.524, -5.02, -7.129], [-0.171, -0.06, -7.118], [-2.464, -0.008, -7.122], [-2.58, -1.31, -6.346], [-5.097, -6.383, -6.354], [-5.136, -8.937, -6.332], [-5.123, -1.318, -6.311], [-5.088, -3.801, -6.293], [-2.545, -6.38, -6.296], [-2.575, -8.961, -6.294], [-2.535, -3.785, -6.265], [-3.839, -6.385, -5.42], [-6.369, -6.389, -5.419], [-3.836, -1.301, -5.405], [-6.397, -8.944, -5.406], [-3.825, -3.807, -5.391], [-1.258, -3.816, -5.385], [-3.85, -8.933, -5.388], [-1.286, -1.302, -5.381], [-1.287, -0.002, -4.513], [-3.835, -0.005, -4.522], [-3.844, -7.664, -4.513], [-3.828, -5.108, -4.517], [-6.374, -5.11, -4.512], [-6.387, -7.67, -4.518], [-1.28, -2.552, -4.492], [-3.83, -2.549, -4.496], [-5.116, -10.221, -3.598], [-5.118, -7.665, -3.601], [-5.104, -5.108, -3.6], [-2.554, -10.218, -3.599], [-2.555, -7.666, -3.606], [-2.551, -5.108, -3.601], [-2.556, -2.556, -3.595], [-5.105, -2.555, -3.599], [-5.11, -8.942, -2.71], [-5.11, -6.387, -2.71], [-5.11, -3.832, -2.71], [-2.555, -8.942, -2.71], [-2.555, -6.387, -2.71], [-2.555, -3.832, -2.71], [-2.555, -1.278, -2.71], [-5.11, -1.278, -2.71], [-1.278, -1.278, -1.807], [-3.832, -8.942, -1.807], [-3.832, -6.387, -1.807], [-3.832, -1.278, -1.807], [-6.387, -8.942, -1.807], [-6.387, -6.387, -1.807], [-1.278, -3.832, -1.807], [-3.832, -3.832, -1.807], [-1.278, 0.0, -0.903], [-3.832, -7.665, -0.903], [-3.832, -5.11, -0.903], [-3.832, 0.0, -0.903], [-6.387, -7.665, -0.903], [-6.387, -5.11, -0.903], [-1.278, -2.555, -0.903], [-3.832, -2.555, -0.903], [-5.11, -2.555, 0.0], [0.0, 0.0, 0.0], [-2.555, -7.665, 0.0], [-2.555, -2.555, 0.0], [-2.555, 0.0, 0.0], [-5.11, -7.665, 0.0], [-5.11, -5.11, 0.0], [-2.555, -5.11, 0.0], [-5.11, -1.278, 0.903], [-2.555, -8.942, 0.903], [-2.555, -6.387, 0.903], [-2.555, -1.278, 0.903], [-5.11, -8.942, 0.903], [-5.11, -6.387, 0.903], [-5.11, -3.832, 0.903], [-2.555, -3.832, 0.903], [-3.832, -3.832, 1.807], [-3.832, -1.278, 1.807], [-6.387, -8.942, 1.807], [-1.278, -3.832, 1.807], [-1.278, -1.278, 1.807], [-3.832, -8.942, 1.807], [-3.832, -6.387, 1.807], [-6.387, -6.387, 1.807], [-3.832, -2.555, 2.71], [-3.832, 0.0, 2.71], [-6.387, -7.665, 2.71], [-1.278, -2.555, 2.71], [-1.278, 0.0, 2.71], [-3.832, -7.665, 2.71], [-3.832, -5.11, 2.71], [-6.387, -5.11, 2.71], [-2.554, -5.113, 3.61], [-2.554, -2.55, 3.607], [-2.555, 0.008, 3.606], [-5.11, -5.117, 3.604], [-5.109, -2.56, 3.603], [0.002, -0.002, 3.609], [-2.554, -7.667, 3.61], [-5.109, -7.665, 3.604], [-2.556, -6.396, 4.514], [-2.551, -1.266, 4.506], [-5.108, -3.838, 4.506], [-2.555, -3.83, 4.506], [-5.105, -1.281, 4.506], [-5.108, -6.398, 4.511], [-2.551, -8.945, 4.526], [-5.105, -8.937, 4.526], [-1.278, -3.83, 5.394], [-3.83, -3.83, 5.393], [-1.272, -1.274, 5.394], [-6.386, -6.398, 5.402], [-3.828, -1.27, 5.395], [-3.832, -6.397, 5.4], [-3.827, -8.947, 5.417], [-6.383, -8.945, 5.42], [-1.281, -5.124, 6.302], [-1.275, -2.539, 6.298], [-3.824, -5.125, 6.298], [-3.828, -2.54, 6.298], [-6.384, -7.674, 6.33], [-3.825, -7.674, 6.327], [-3.832, -10.22, 6.322], [-6.38, -10.221, 6.323], [-5.107, -5.096, 7.156], [-2.553, -5.116, 7.17], [-2.549, -2.538, 7.18], [-5.107, -2.542, 7.18], [-5.105, -7.675, 7.221], [-5.104, -0.005, 7.212], [-2.552, -0.017, 7.221], [-2.549, -7.675, 7.233], [-2.55, -3.84, 8.032], [-5.1, -3.835, 8.034], [-5.102, -6.394, 8.128], [-5.107, -1.255, 8.125], [-2.551, -1.261, 8.131], [-2.551, -6.41, 8.158], [-5.105, -8.946, 8.153], [-2.55, -8.95, 8.166], [-3.785, -3.824, 8.936], [-1.309, -3.832, 8.93], [-6.369, -6.277, 9.002], [-3.841, -6.27, 9.004], [-3.819, -9.065, 9.037], [-6.391, -9.063, 9.036], [-3.847, -1.318, 9.057], [-1.254, -1.315, 9.058], [-1.282, -2.612, 9.832], [-3.826, -2.607, 9.837], [-3.824, -5.071, 9.866], [-1.281, -5.075, 9.866], [-5.112, -7.86, 10.764], [-3.787, -9.949, 10.85], [-6.427, -9.944, 10.851], [-5.105, -3.82, 10.979], [-2.55, -1.95, 11.341], [-2.552, -5.478, 11.486], [-2.549, -8.148, 12.555], [-5.107, -1.185, 12.753], [-1.309, -3.733, 13.027], [-3.796, -3.734, 13.028], [-5.104, -9.596, 13.201], [-5.106, -6.31, 13.206], [-2.55, -1.938, 14.481], [-2.55, -5.519, 14.514], [-3.826, -7.846, 14.757], [-6.377, -7.846, 14.759], [-7.658, -10.172, 15.1], [-5.105, -3.466, 15.15], [-5.1, -6.122, 16.332], [-5.102, -9.54, 16.32], [-3.828, -1.736, 16.648], [-1.268, -1.734, 16.648], [-2.549, -4.108, 16.976], [-2.546, -7.579, 16.947], [-2.548, -10.203, 18.147], [-5.104, -3.425, 18.224], [-6.38, -5.763, 18.505], [-3.822, -5.762, 18.512], [-5.092, -8.185, 18.723], [-2.543, -1.465, 18.843]]}, "structure_relaxed_in_r2scan": {"lattice_angstrom": [[-5.11, 0.0, 0.0], [-2.555, -10.22, 0.0], [-0.049, -0.342, 31.556]], "species": ["Ta", "Ta", "Co", "Co", "Ta", "Ta", "Ta", "Ta", "Ta", "Ta", "Co", "Co", "B", "N", "N", "N", "N", "N", "B", "B", "B", "B", "B", "B", "B", "B", "N", "N", "N", "N", "N", "N", "N", "N", "B", "B", "B", "B", "B", "B", "B", "B", "N", "N", "N", "N", "N", "N", "N", "N", "B", "B", "B", "B", "B", "B", "B", "B", "N", "N", "N", "N", "N", "N", "N", "N", "B", "B", "B", "B", "B", "B", "B", "B", "N", "N", "N", "N", "N", "N", "N", "N", "B", "B", "B", "B", "B", "B", "B", "B", "N", "N", "N", "N", "N", "N", "N", "N", "B", "B", "B", "B", "B", "B", "B", "B", "N", "N", "N", "N", "N", "N", "N", "N", "B", "B", "B", "B", "B", "B", "B", "B", "N", "N", "N", "N", "N", "N", "N", "N", "B", "B", "B", "B", "B", "B", "B", "B", "N", "N", "N", "N", "N", "N", "N", "N", "B", "B", "B", "B", "B", "B", "B", "B", "N", "N", "N", "N", "N", "N", "N", "N", "B", "B", "B", "B", "B", "B", "B", "B", "N", "N", "N", "N", "Ta", "Co", "Co", "Ta", "Ta", "Ta", "Ta", "Ta", "Co", "Co", "Ta", "Ta", "Ta", "Ta", "Co", "Co", "Ta", "Ta", "Ta", "Ta", "Co", "Co", "Ta", "Ta", "Ta", "Ta", "Co", "Co", "Ta", "Ta"], "cartesian_positions_angstrom": [[-2.502, -7.196, -11.687], [-2.508, -3.709, -11.473], [-6.28, -9.637, -11.304], [-3.798, -9.615, -11.334], [-5.085, -1.789, -11.028], [-5.075, -5.124, -10.933], [-5.096, -7.832, -9.981], [-2.48, -1.025, -9.609], [-2.55, -9.289, -9.301], [-2.521, -6.108, -9.196], [-3.688, -3.394, -9.143], [-1.178, -3.157, -8.92], [-4.733, -1.898, -8.862], [-3.766, -7.666, -8.195], [-6.402, -7.712, -8.179], [-1.253, -4.955, -8.071], [-1.371, -0.078, -8.08], [-3.784, -4.98, -8.07], [-5.097, -7.653, -7.3], [-2.408, -2.604, -7.262], [-5.085, -5.077, -7.274], [-5.212, -2.581, -7.22], [-2.544, -7.682, -7.232], [-2.523, -5.018, -7.152], [-0.136, -0.052, -7.155], [-2.448, -0.003, -7.122], [-2.58, -1.308, -6.349], [-5.096, -6.391, -6.359], [-5.133, -8.942, -6.338], [-5.13, -1.308, -6.318], [-5.089, -3.81, -6.304], [-2.54, -6.378, -6.308], [-2.577, -8.96, -6.307], [-2.536, -3.789, -6.275], [-3.83, -6.385, -5.437], [-6.372, -6.389, -5.436], [-3.842, -1.301, -5.423], [-6.402, -8.943, -5.421], [-3.826, -3.812, -5.404], [-1.256, -3.827, -5.393], [-3.843, -8.932, -5.405], [-1.288, -1.297, -5.389], [-1.288, -0.002, -4.519], [-3.836, -0.006, -4.527], [-3.836, -7.664, -4.517], [-3.828, -5.109, -4.518], [-6.373, -5.114, -4.512], [-6.384, -7.667, -4.52], [-1.276, -2.553, -4.494], [-3.834, -2.549, -4.502], [-5.116, -10.222, -3.609], [-5.111, -7.664, -3.612], [-5.102, -5.111, -3.612], [-2.556, -10.219, -3.61], [-2.553, -7.663, -3.615], [-2.552, -5.112, -3.615], [-2.558, -2.555, -3.602], [-5.106, -2.553, -3.601], [-5.11, -8.942, -2.71], [-5.11, -6.387, -2.71], [-5.11, -3.832, -2.71], [-2.555, -8.942, -2.71], [-2.555, -6.387, -2.71], [-2.555, -3.832, -2.71], [-2.555, -1.278, -2.71], [-5.11, -1.278, -2.71], [-1.278, -1.278, -1.807], [-3.832, -8.942, -1.807], [-3.832, -6.387, -1.807], [-3.832, -1.278, -1.807], [-6.387, -8.942, -1.807], [-6.387, -6.387, -1.807], [-1.278, -3.832, -1.807], [-3.832, -3.832, -1.807], [-1.278, 0.0, -0.903], [-3.832, -7.665, -0.903], [-3.832, -5.11, -0.903], [-3.832, 0.0, -0.903], [-6.387, -7.665, -0.903], [-6.387, -5.11, -0.903], [-1.278, -2.555, -0.903], [-3.832, -2.555, -0.903], [-5.11, -2.555, 0.0], [0.0, 0.0, 0.0], [-2.555, -7.665, 0.0], [-2.555, -2.555, 0.0], [-2.555, 0.0, 0.0], [-5.11, -7.665, 0.0], [-5.11, -5.11, 0.0], [-2.555, -5.11, 0.0], [-5.11, -1.278, 0.903], [-2.555, -8.942, 0.903], [-2.555, -6.387, 0.903], [-2.555, -1.278, 0.903], [-5.11, -8.942, 0.903], [-5.11, -6.387, 0.903], [-5.11, -3.832, 0.903], [-2.555, -3.832, 0.903], [-3.832, -3.832, 1.807], [-3.832, -1.278, 1.807], [-6.387, -8.942, 1.807], [-1.278, -3.832, 1.807], [-1.278, -1.278, 1.807], [-3.832, -8.942, 1.807], [-3.832, -6.387, 1.807], [-6.387, -6.387, 1.807], [-3.832, -2.555, 2.71], [-3.832, 0.0, 2.71], [-6.387, -7.665, 2.71], [-1.278, -2.555, 2.71], [-1.278, 0.0, 2.71], [-3.832, -7.665, 2.71], [-3.832, -5.11, 2.71], [-6.387, -5.11, 2.71], [-2.555, -5.109, 3.613], [-2.555, -2.55, 3.61], [-2.555, 0.001, 3.612], [-5.11, -5.118, 3.613], [-5.11, -2.556, 3.61], [0.0, 0.002, 3.61], [-2.555, -7.669, 3.614], [-5.11, -7.666, 3.612], [-2.555, -6.394, 4.51], [-2.555, -1.273, 4.511], [-5.11, -3.837, 4.509], [-2.554, -3.828, 4.511], [-5.109, -1.273, 4.507], [-5.109, -6.398, 4.52], [-2.554, -8.944, 4.516], [-5.109, -8.94, 4.516], [-1.277, -3.831, 5.411], [-3.832, -3.831, 5.409], [-1.276, -1.269, 5.41], [-6.391, -6.397, 5.42], [-3.834, -1.271, 5.412], [-3.829, -6.396, 5.42], [-3.832, -8.939, 5.423], [-6.386, -8.939, 5.424], [-1.274, -5.122, 6.312], [-1.278, -2.542, 6.301], [-3.837, -5.121, 6.311], [-3.831, -2.544, 6.302], [-6.385, -7.671, 6.34], [-3.831, -7.672, 6.339], [-3.833, -10.211, 6.321], [-6.384, -10.212, 6.32], [-5.11, -5.094, 7.207], [-2.556, -5.116, 7.197], [-2.554, -2.53, 7.2], [-5.11, -2.529, 7.207], [-5.108, -7.678, 7.249], [-5.108, -0.008, 7.223], [-2.554, -0.019, 7.228], [-2.553, -7.675, 7.255], [-2.556, -3.828, 8.044], [-5.11, -3.819, 8.063], [-5.109, -6.407, 8.142], [-5.11, -1.248, 8.13], [-2.556, -1.259, 8.127], [-2.555, -6.405, 8.148], [-5.109, -8.95, 8.178], [-2.554, -8.957, 8.168], [-3.785, -3.808, 8.951], [-1.326, -3.808, 8.951], [-6.385, -6.297, 9.023], [-3.834, -6.299, 9.027], [-3.81, -9.107, 9.041], [-6.407, -9.108, 9.04], [-3.85, -1.262, 9.058], [-1.262, -1.262, 9.057], [-1.282, -2.57, 9.847], [-3.83, -2.569, 9.848], [-3.825, -5.073, 9.87], [-1.286, -5.075, 9.87], [-5.106, -7.785, 10.737], [-3.816, -9.925, 10.855], [-6.402, -9.924, 10.855], [-5.111, -3.829, 10.954], [-2.556, -1.89, 11.327], [-2.556, -5.436, 11.484], [-2.552, -8.172, 12.495], [-5.115, -1.148, 12.696], [-1.314, -3.719, 12.985], [-3.798, -3.719, 12.985], [-5.107, -9.565, 13.168], [-5.11, -6.236, 13.218], [-2.556, -1.957, 14.423], [-2.554, -5.523, 14.47], [-3.825, -7.866, 14.712], [-6.387, -7.864, 14.71], [-7.661, -10.214, 15.049], [-5.111, -3.524, 15.122], [-5.104, -6.16, 16.262], [-5.105, -9.552, 16.287], [-3.833, -1.752, 16.587], [-1.267, -1.752, 16.581], [-2.552, -4.157, 16.916], [-2.552, -7.574, 16.906], [-2.539, -10.218, 18.052], [-5.105, -3.46, 18.164], [-6.396, -5.79, 18.435], [-3.822, -5.785, 18.442], [-5.108, -8.202, 18.645], [-2.544, -1.495, 18.754]]}}], "run_times": ["structure search with the learned potential PET-MAD, 3 runs (129 to 204 atoms): 514 to 1,302 s each on 16 vCPUs (AMD EPYC).", "r²SCAN relaxation in our DFT code, 2 runs (189 to 204 atoms): 777 to 819 s each on 16 vCPUs (Intel Xeon).", "r²SCAN single point in our DFT code (189 atoms): 1,657 s on 16 vCPUs (Intel Xeon).", "r²SCAN single point in our DFT code (204 atoms): 405 s on 16 vCPUs (Intel Xeon)."]}